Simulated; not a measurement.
{"reaction": "InMe2(SiCl3) → InMe2 + SiCl3", "what": "Loss of SiCl3 from dimethyl(trichlorosilyl)indium as a radical, in the gas", "ligands": {"Me": "methyl", "SiCl3": "trichlorosilyl"}, "about": "Each species is calculated as one uncharged molecule in vacuum, in its lowest form found, whatever its form in a real solid, liquid or vapour. Molecules are chosen to fill series, and some have never been made.", "series": ["Loss of SiCl3 from MMe2(SiCl3) as a radical, in the gas", "Loss of X from InMe2X as a radical, in the gas"], "method": {"program": "The DFT code, in Gaussian basis sets, with all electrons and scalar relativity (X2C).", "structures": "Shapes, conformers and spins were searched with the learned potential OrbMol-v2. The lowest few of each spin were then relaxed in PBE0-D3(BJ), which also gave the harmonic vibrations. That used x2c-TZVPPall on C and H, and the energies' basis on other atoms.", "energies": "Single points on those structures, each with a search for lower electronic states, in x2c-TZVPPall (quadruple zeta from K on) with added diffuse functions, and with no counterpoise correction. Open shells are unrestricted, and so is a singlet where that lowers it. Each species has the spin that is lowest in ωB97M-V, which is the main method. ωB97M(2) is a double hybrid.", "CCSD(T)": "On restricted Hartree–Fock orbitals, in x2c-TZVPPall, plus MP2's change on going to x2c-QZVPPall with added diffuse functions. Hf to Hg instead have cc-pwCVTZ-PP and cc-pwCVQZ-PP, with core potentials. The valence is correlated, with any shells just under it, and the rest is frozen. It isn't extrapolated to a complete basis.", "thermal_terms": "An ideal gas at 1 bar, of rigid rotors with PBE0-D3(BJ)'s unscaled harmonic vibrations. The entropy of modes under about 100 cm⁻¹ is damped by Grimme's formula. Only one conformer counts, so entropies and free energies of floppy molecules are rough. All the methods share these terms, and the spin–orbit shift.", "charges_and_bond_orders": "Intrinsic charges and spin populations come from the DFT code's own form of intrinsic atomic orbitals, and bond orders are Wiberg–Mayer indices in similar orbitals.", "spin_orbit_coupling": "Its shift is that of self-consistent two-component PBE0, in a triple-zeta basis with spin–orbit core potentials on heavy atoms. A light degenerate radical has its first-order lowering instead, and a free F, Cl or Br atom has its hydride's shift plus that lowering (an atom's from the DFT code's built-in PBE atom)."}, "check_against_measurements": "This reaction counts as unchecked, as the check had too few cases like it. On 36 measured main-group bond enthalpies (nearly all to H, halogens or alkyls, and none of them to Ga or In), ωB97M-V is off by a mean of 10 kJ/mol (3.1%), and passes the marks that were set beforehand.", "check_of_the_search": "Of 139 random reactions that were searched again, with 2.5 times the effort and other random starts, 0 of 263 species and 2 of 32 saddles came out over 4 kJ/mol lower. The largest fall in a barrier was 41 kJ/mol (13%). The reaction enthalpies moved by a mean of 0.1 kJ/mol (0.04%). That leaves out 1 whose repeat hadn't ended.", "products_less_reactants": {"enthalpy_at_298_K_kJ_per_mol": {"ωB97M-V": 277.5, "PBE0-D3(BJ)": 263.8, "r²SCAN-D4": 247.2, "ωB97M(2)": 276.7, "CCSD(T)": 273.6}, "agreement": "The 5 values agree on its sign. They span 30 kJ/mol, or 11% of ωB97M-V's.", "its_parts_kJ_per_mol": {"ωB97M-V electronic energy": 285.6, "spin–orbit shift": -0.1, "PBE0-D3(BJ) zero-point energy": -6.4, "heating to 298 K": -1.6}, "PBE0-D3(BJ)_entropy_at_298_K_J_per_mol_K": 170, "ωB97M-V_Gibbs_energy_at_1_bar_kJ_per_mol": {"298 K": 227, "500 K": 189, "700 K": 151}, "D3(BJ)_dispersion's_part_of_PBE0's_value_kJ_per_mol": 10.8}, "the_broken_bond_in_PBE0-D3(BJ)": {"ligand": "SiCl3", "distances_Å": {"In–Si": 2.602}, "bond_order": 0.82, "relaxed_force_constant_N_per_m": 108, "ligand's_intrinsic_charge_e": -0.2, "ligand's_Bader_charge_e": -0.37, "electronic_energy_to_part_the_unrelaxed_fragments_kJ_per_mol": 279, "their_relaxation_afterwards_kJ_per_mol": {"the rest": -4, "the ligand": -5}}, "ceilings_on_the_rate": {"method": "A rough ceiling, as no path was searched: the equilibrium constant, times the rate at which the two products would rejoin if every collision of hard spheres 5 Å across did so, and at most kT/h. A barrier to rejoining, a change of spin or the need to line up makes the real rate lower, perhaps by powers of ten. It's the forward rate alone, in the high-pressure limit, so a small molecule at a reactor's pressure can be far slower, and a surface far faster. The rates aren't checked against measurements, and an error of 10 kJ/mol changes one 8-fold at 300 °C. The methods share their entropies, whose error can be tenfold too, and isn't in the spread.", "200 °C": {"log10_of_the_rate_per_s": {"ωB97M-V": -11.8, "PBE0-D3(BJ)": -10.2, "r²SCAN-D4": -8.4, "ωB97M(2)": -11.7, "CCSD(T)": -11.3}, "spread_across_methods_in_powers_of_ten": 3.3, "in_ωB97M-V": {"set_by": "the products' parting", "ΔH_kJ_per_mol": 275, "log10_of_the_prefactor_of_exp(−ΔH/RT)_per_s": 18.6}}, "300 °C": {"log10_of_the_rate_per_s": {"ωB97M-V": -6.3, "PBE0-D3(BJ)": -5.1, "r²SCAN-D4": -3.6, "ωB97M(2)": -6.3, "CCSD(T)": -6.0}, "spread_across_methods_in_powers_of_ten": 2.8, "in_ωB97M-V": {"set_by": "the products' parting", "ΔH_kJ_per_mol": 274, "log10_of_the_prefactor_of_exp(−ΔH/RT)_per_s": 18.6}}, "400 °C": {"log10_of_the_rate_per_s": {"ωB97M-V": -2.5, "PBE0-D3(BJ)": -1.5, "r²SCAN-D4": -0.2, "ωB97M(2)": -2.5, "CCSD(T)": -2.2}, "spread_across_methods_in_powers_of_ten": 2.4, "in_ωB97M-V": {"set_by": "the products' parting", "ΔH_kJ_per_mol": 272, "log10_of_the_prefactor_of_exp(−ΔH/RT)_per_s": 18.6}}}, "species": [{"species": "InMe2(SiCl3)", "name": "dimethyl(trichlorosilyl)indium", "formula": "C2H6Cl3InSi", "spin": "singlet", "starts_relaxed": {"by the learned potential": 16, "by DFT, until clearly higher": 2}, "in_PBE0-D3(BJ)": {"bonds_to_the_centre": [{"ligand": "Me", "count": 2, "distances_Å": {"In–C": 2.15}, "bond_order": 0.88, "relaxed_force_constant_N_per_m": 192, "ligand's_intrinsic_charge_e": -0.29}, {"ligand": "SiCl3", "count": 1, "distances_Å": {"In–Si": 2.602}, "bond_order": 0.82, "relaxed_force_constant_N_per_m": 108, "ligand's_intrinsic_charge_e": -0.2}], "angles_degrees": {"C–In–C": [127], "C–In–Si": [116, 117]}, "centre's_charge_e": {"intrinsic": 0.78, "Bader": 1.08}, "dipole_moment_D": 3.57, "highest_filled_level_eV": -7.25, "orbital_gap_eV": 5.22, "zero_point_energy_kJ_per_mol": 200.8, "entropy_at_298_K_J_per_mol_K": 489, "strongest_harmonic_infrared_bands_[cm⁻¹,km/mol]": [[486, 60], [525, 61], [551, 286], [707, 25], [747, 112]], "atoms_Å": "In 0.000 0.000 0.000; C 0.698 -1.246 -1.607; H 0.747 -2.284 -1.279; H 1.705 -0.935 -1.890; H 0.046 -1.169 -2.476; C -1.551 1.485 -0.090; H -1.255 2.373 0.468; H -2.453 1.082 0.374; H -1.778 1.757 -1.120; Cl 1.145 -2.326 2.891; Si 1.169 -0.347 2.299; Cl 3.155 0.217 2.222; Cl 0.325 0.726 3.845"}}, {"species": "InMe2", "name": "dimethylindium", "formula": "C2H6In", "spin": "doublet", "⟨S²⟩_in_ωB97M-V": 0.754, "starts_relaxed": {"by the learned potential": 16, "by DFT, until clearly higher": 1}, "in_PBE0-D3(BJ)": {"bonds_to_the_centre": [{"ligand": "Me", "count": 2, "distances_Å": {"In–C": 2.196}, "bond_order": 0.87, "relaxed_force_constant_N_per_m": 154, "ligand's_intrinsic_charge_e": -0.31}], "angles_degrees": {"C–In–C": [118]}, "centre's_charge_e": {"intrinsic": 0.63, "Bader": 0.77}, "centre's_intrinsic_spin_population": 0.71, "dipole_moment_D": 0.25, "highest_filled_level_eV": -4.88, "orbital_gap_eV": 2.68, "zero_point_energy_kJ_per_mol": 181.3, "entropy_at_298_K_J_per_mol_K": 340, "strongest_harmonic_infrared_bands_[cm⁻¹,km/mol]": [[467, 48], [718, 47], [3043, 39], [3134, 24], [3164, 14]], "atoms_Å": "In 0.000 0.000 0.000; C 1.225 0.946 -1.559; H 1.843 1.720 -1.097; H 1.878 0.186 -1.992; H 0.613 1.384 -2.345; C 0.968 -0.555 1.892; H 0.259 -0.539 2.718; H 1.372 -1.564 1.794; H 1.788 0.138 2.093"}}, {"species": "SiCl3", "name": "trichlorosilyl radical", "formula": "Cl3Si", "smiles": "Cl[Si](Cl)Cl", "spin": "doublet", "⟨S²⟩_in_ωB97M-V": 0.752}], "run_times": ["search over shapes, conformers and spins, with the learned potential OrbMol-v2, 3 runs (4 to 13 atoms): 11 to 25 s each on 4 vCPUs (AMD EPYC).", "PBE0-D3(BJ) relaxations and vibrations, in the DFT code (13 atoms): 296 s on 8 vCPUs (AMD EPYC).", "single points in four functionals, with PBE0's charges and bond orders, in the DFT code (13 atoms): 144 s on 8 vCPUs (AMD EPYC).", "PBE0-D3(BJ) relaxations and vibrations, in the DFT code, 2 runs (4 to 9 atoms): 72 to 76 s each on 4 vCPUs (AMD EPYC).", "single points in four functionals, with PBE0's charges and bond orders, in the DFT code, 2 runs (4 to 9 atoms): 17 to 70 s each on 4 vCPUs (AMD EPYC).", "PBE0 single points without and with spin–orbit coupling, in the DFT code, 3 runs (4 to 13 atoms): 14 to 22 s each on 4 vCPUs (AMD EPYC).", "CCSD(T) in a triple-zeta basis, and MP2 in a quadruple-zeta one, in the DFT code (13 atoms): 372 s on 16 vCPUs (Intel Xeon).", "CCSD(T) in a triple-zeta basis, and MP2 in a quadruple-zeta one, in the DFT code, 2 runs (4 to 9 atoms): 16 to 49 s each on 8 vCPUs (AMD EPYC).", "PBE0-D3(BJ) single points of the two unrelaxed fragments, in the DFT code (9 atoms): 9 s on 4 vCPUs (AMD EPYC)."]}